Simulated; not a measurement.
{"formula": "MgMnF4", "space_group": "C2/c", "property": "refractive index and optical absorption", "method": {"name": "r²SCAN+U by independent particles, moved to HSE06's gap, without excitons, local fields, phonons or spin–orbit coupling", "program": "dft", "known_error": "We have no test on magnets, and in our tests on 54 other crystals with direct gaps over 1.2 eV, it missed the refractive index measured below the gap by 3% on average."}, "notes": ["In a magnet one shift for all transitions is crude, and those within an ion's own shell, which colour many such crystals, are missing.", "The onsets share the error of HSE06's gap. We have no test on such salts of divalent manganese, and in our tests on ten ionic halides without moments, to which it gave 4 to 6 eV, HSE06 was 1.1 to 2.6 eV narrower than the measured band gap.", "The remaining notes are on the crystal's structure and ground state.", "In our tests on five chlorides and bromides, the gap in r²SCAN with a U was up to 1.5 eV too narrow. We have tested no fluoride, whose gap may be several eV too narrow.", "r²SCAN+U can choose the wrong magnetic order, or give one to a crystal that really has none."], "caution": "The crystal's structure or ground state is in some doubt; see the notes after the results.", "structure": {"cell": {"a": 6.903, "b": 10.793, "c": 4.961, "beta": 132.11}, "sites": [["Mg", "4e", 0, 0.0874, 0.25], ["Mn", "4e", 0, 0.6497, 0.25], ["F", "8f", 0.1708, 0.206, 0.1705], ["F", "8f", 0.2359, 0.039, 0.7742]], "relaxed_in": "r²SCAN+U (U = 1.7 eV on Mn)", "starting_structure": "a calculated one from the Alexandria database"}, "values": {"refractive_index_at_long_wavelengths": 1.46, "electronic_permittivity": 2.12, "refractive_index_at_589_nm": 1.46, "refractive_index_at_589_nm_by_polarisation": {"along c": 1.46, "along b": 1.46, "perpendicular to the bc plane": 1.47}, "birefringence_at_long_wavelengths": 0.011, "birefringence_at_589_nm": 0.011, "abbe_number": 91, "onset_of_direct_absorption_at_1_per_μm_eV": 6.96, "onset_above_band_gap_eV": 1.37, "onset_of_direct_absorption_at_10_per_μm_eV": 8.79, "direct_absorption_at_589_nm_per_μm": 0, "efficiency_of_an_ideal_solar_cell_0.5_μm_thick_by_direct_absorption_percent": 0.0}, "measured": ["Measured on MgMnF4 (phase not stated): refractive index 1.452 (at 589 nm, greatest principal value).", "Measured on MgMnF4 (phase not stated): refractive index 1.42 (at 589 nm, middle principal value)."], "ground_state": {"method": "r²SCAN+U", "program": "dft", "energy_above_hull_meV_per_atom": 38, "magnetic_order": "antiferromagnetic", "kind_of_order_is_decided_in_this_method": false}, "notes_on_the_results": {"notes": ["Every transition is moved up by 1.15 eV, which makes the least direct gap 5.65 eV, as in HSE06. The band gap in HSE06 is 5.60 eV, and without phonons nothing is absorbed between the two.", "The transition across r²SCAN+U's least direct gap is forbidden or nearly so: its Kane energy 2|p|²/m is under 0.01 eV. The first transition at that point whose mean Kane energy is 1 eV or more lies 2.62 eV higher.", "Direct absorption that is under 1 per μm, but can still matter in a thick piece, begins at the least direct gap of 5.65 eV.", "Some polarisation reaches 1 per μm at 6.85 eV, and at 7.23 eV all of them do, a spread of 0.38 eV. The first polarisation lies perpendicular to the bc plane and the last at 31° from c, 57° apart. In between, the strongest absorption falls back to 1.1 per μm, at 7.07 eV.", "Up to 13 eV, the mean ε₂, smoothed by 0.1 eV, has a peak of 1.8 at 11.3 eV.", "The remaining notes are on the crystal's structure and ground state.", "Another structure of this formula, one from Alexandria in space group P2_1/c, lies 31 meV per atom below the crystal.", "The magnetic order is undecided, since the lowest states are too close to rank with confidence.", "The gap depends on the order: in r²SCAN+U and on the same k-points, another state, with a net moment of 5.0 μB per formula unit, has a gap that is 0.34 eV narrower."]}, "run_times": {"this_property": ["HSE06 single point with band energies (24 atoms, 18 k-points, bands at 6 k-points, spin-polarised): 45 s on 16 vCPUs (AMD EPYC).", "r²SCAN+U single point with independent-particle optics (24 atoms, 144 k-points, 190 bands, k·p interpolation between the k-points, spin-polarised): 98 s on 16 vCPUs (AMD EPYC).", "r²SCAN+U single point with independent-particle optics (24 atoms, 144 k-points, 1 k-point for the optics, 59 empty bands, spin-polarised): 34 s on 16 vCPUs (AMD EPYC).", "Together these used 47 vCPU-minutes."]}}